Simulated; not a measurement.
{"film": "amorphous Ga–Zn oxide (Ga:Zn = 5:1)", "defect": "one added H", "method": "Plane-wave PAW DFT in VASP 6.6.1, with the potentials In_d, Ga_d_GW, Zn, O and H, at 450 eV, in a periodic amorphous cell of about 72 metal atoms, made self-consistent at the one k-point (¼, ¼, ¼). Each run begins with a rough one in PBEsol, which in a charged cell gives a BRMIX warning, as it starts from neutral atoms. Every run is a single point at a structure that r²SCAN relaxed in our DFT code, in a cell that a learned potential had quenched. A defect's structure is a minimum from a search about one site. It needn't be the lowest there, nor its charge the stable one. The cell has one defect for about 100 O, and a uniform background cancels any charge. Its O are matched to the perfect film's by the least movement, which also names any vacant site, and a distance from the defect is from the nearest of that site and its H. r²SCAN and LAK are meta-GGAs, and HSE06 is a screened hybrid. A shift is a core electron's binding energy, as XPS sees it, less its element's mean in the perfect cell. An initial-state shift has no hole, and is that of the depth of r²SCAN's 1s level, for the metals too. A shift with the hole comes from the cost in total energy of taking an electron from one atom's O 1s, In 3d, Ga 2p or Zn 2p shell and out of the cell, while the valence electrons relax, without spin, and the atoms and the other core electrons are held. That cost less the 1s level's depth is set against its mean over eight O, or two atoms of that metal, drawn at random from the perfect cell, and the difference is added to the initial-state shift. A defect's cell is aligned with the perfect one on the levels of the half of the atoms that lie furthest from the defect. The atoms described are any hydroxyl's O, the nearest metal to any H on metal and, where electrons are trapped, the nearby metal or pair of metals whose spheres gain most s electrons in r²SCAN. Beside an H, those must also match the metals that hold the electrons in our DFT code. If that leaves no O or no metal, the most changed one is added, which is that within 4 Å whose 1s level the defect moves most, up or down. In, Ga and Zn count as bonded to O within 2.65, 2.35 and 2.5 Å, and to H within 2.45, 2.2 and 2.25, and H to O within 1.3.", "film's_making": "The film is modelled by 8 cubic, periodic and stoichiometric cells of 174 atoms, with no surface and no hydrogen of their own. A learned potential cooled each from a melt, at 10 K/ps from 1,900 to 700 K, at no pressure. r²SCAN relaxed the cells to zero pressure, though a cube keeps a shear stress of about 1 GPa, and aged them: it put a vacancy (neutral, and +2) or a proton at each O, or a hydride beside each metal atom, relaxed, undid that and relaxed again, and kept any form that was over 0.04 eV lower with no O–O or metal–metal bond. A wider search can still find lower ones. A sputtered or ALD film isn't made so, and its structure may differ.", "known_errors": "An initial-state shift can have the wrong sign beside a defect: in our first 450 or so defects, r²SCAN's hole added 0.4 to 1.0 eV at a hydroxyl, and took 0.3 to 1.0 eV from a metal with trapped electrons, 0.2 ± 0.1 from a hydride's metal and 0.1 ± 0.2 from an O beside a vacancy. Beside a charged defect that was alone, with no free carriers, the shifts would be roughly 0.2 eV higher for each positive charge and lower for each negative one, which can be 100% of them, and that isn't added. The few drawn atoms leave the zero of the shifts with a hole unsure by about 0.04 eV, or 8% of a shift of 0.5 eV. In five defects' cells, a cutoff of 600 eV or four k-points moved r²SCAN's shifts by at most 0.01 eV, or 2% of their mean size. Between gases, such shifts were within about 5% of those of PySCF with all electrons, though each metal had only two or three gases. No larger cell was tried, and no second code has repeated a film.", "lab_check": "Against hydroxyls' measured O 1s shifts in eight crystalline hydroxides and oxyhydroxides, r²SCAN's were 14% (0.16 eV) off on average, mostly too small, which passes our bar of 25%. LAK's and HSE06's were 12% off. In amorphous InGaZnO₄, ZnGa₂O₄ and ZnAl₂O₄, seven separations of O 1s from a metal's line, less the same in that metal's own oxide, were 92% (0.23 eV) off in r²SCAN, which misses that bar, though the sources themselves scatter by 0.1 to 0.3 eV. The shifts of metal–metal bonds in GaSe and InSe had the right sign and were 33% too small, but are too few for a test. No shift at a vacancy or a hydride was checked.", "series": "XPS shifts: added H atoms in amorphous Ga–Zn oxide (Ga:Zn = 5:1)", "cell": {"name": "cell 5, site 85", "atoms_with_no_defect": "Ga60 Zn12 O102", "side_Å": 12.83, "film's_density_g/cm³": 5.2}, "charge": "−1", "hydrogen_is": "a hydroxyl", "atoms_within_4_Å_of_the_defect_or_described_below,_by_their_numbers_in_this_cell,_xyz_in_Å": "H 174: 0.00 0.00 0.00; O 169: -0.94 -0.19 -0.11; O 135: 0.74 0.94 -1.93; Ga 8: -1.18 -1.46 -1.56; O 118: 2.15 1.29 0.60; Ga 24: -2.16 1.47 0.32; Zn 60: 1.02 2.48 -0.49; O 87: -0.88 -1.47 2.47; O 122: -0.61 -2.94 -0.33; O 85: -1.29 2.48 -1.17; Ga 29: -0.93 1.27 -2.59; O 105: 2.71 -1.00 -1.18; Ga 9: 1.66 -0.53 -2.69; Zn 65: 2.44 -2.05 0.42; O 101: 0.12 -1.54 -2.92; O 164: -2.19 -0.10 -2.54; Ga 0: -1.42 -2.84 1.31; O 83: -3.52 0.23 -0.27; Ga 14: 0.89 -1.54 3.09; O 124: 1.45 -2.80 1.84; Zn 62: 3.53 0.75 -0.67; Ga 34: -1.39 2.03 2.74; O 80: 1.75 0.01 3.32; Ga 31: 2.66 1.29 2.34", "about_this_form": ["Its H is bonded as at charge +1, and metals nearby trap the two further electrons. Except in Ga-rich films with no In, such forms nearly always lie over their site's form at +1 in HSE06, even with the Fermi level at the conduction edge.", "The film doesn't go back once this defect is undone, so its changes include a lasting rearrangement."], "atoms": [{"line": "O 1s of atom 169", "is": "a hydroxyl's O", "neighbours_(and_how_many_O_each_metal_has)": "Ga at 1.93 Å (5 O), Ga at 2.11 Å (4 O); H at 0.968 Å", "from_the_defect_Å": 0.97, "in_the_perfect_film": "Ga at 1.82 Å (4 O), Ga at 1.83 Å (4 O), Zn at 2.28 Å (6 O)", "moved_from_there_Å": 2.27, "initial-state_shift_in_r²SCAN_eV": 0.15, "of_which_the_change_from_the_perfect_film_eV": 0.28, "shift_with_the_hole_eV": {"r²SCAN": 0.61, "LAK": 0.72, "HSE06": 0.61}}, {"line": "Ga 2p of atom 34", "is": "a metal with a share of the trapped electrons", "neighbours": "O at 1.86, 1.90 and 1.91 Å; nearest metal Ga at 2.61 Å", "from_the_defect_Å": 3.68, "in_the_perfect_film": "O at 1.81, 1.83, 1.84 and 1.86 Å; nearest metal Ga at 3.11 Å", "moved_from_there_Å": 0.28, "s_electrons_gained_in_r²SCAN": 0.11, "initial-state_shift_in_r²SCAN_eV": -0.02, "of_which_the_change_from_the_perfect_film_eV": 0.21, "shift_with_the_hole_eV": {"r²SCAN": -0.41, "LAK": -0.47, "HSE06": -0.44}}], "other_atoms_within_4_Å": {"columns": "the atom (and its neighbours), its distance from the defect in Å, its initial-state shift in r²SCAN, and the change in that from the perfect film, in eV", "rows": ["O 135 (Ga2Zn) 2.27 -0.74 -0.36", "Ga 8 (5 O, was 4 O) 2.44 -0.14 -0.33", "O 118 (GaZn2) 2.58 -0.38 0.19", "Ga 24 (4 O) 2.64 0.17 0.10", "Zn 60 (5 O, was 6 O) 2.72 0.11 0.11", "O 87 (Ga3) 3.01 0.50 -0.06", "O 122 (Ga3) 3.02 -0.16 -0.43", "O 85 (Ga3Zn) 3.03 0.32 -0.20", "Ga 29 (4 O) 3.03 -0.19 -0.19", "O 105 (Ga2Zn2) 3.12 -0.09 0.04", "Ga 9 (5 O) 3.20 -0.36 -0.08", "Zn 65 (4 O) 3.21 0.24 0.10", "O 101 (Ga2Zn) 3.30 -0.36 -0.03", "O 164 (Ga3) 3.36 -0.30 -0.42", "Ga 0 (4 O) 3.44 -0.09 -0.14", "O 83 (Ga3) 3.53 -0.32 -0.51", "Ga 14 (4 O) 3.57 -0.14 -0.01", "O 124 (Ga2Zn) 3.65 0.24 0.02", "Zn 62 (4 O) 3.67 -0.24 0.10", "O 80 (Ga3) 3.76 -0.41 -0.05", "Ga 31 (4 O) 3.77 -0.32 0.08"]}, "initial-state_shifts_in_r²SCAN_of_the_cell's_101_O_other_than_a_hydroxyl's": {"mean_change_from_the_perfect_film_of_the_11_within_4_Å_eV": -0.16, "greatest_eV": {"here": 0.94, "at_the_same_sites_in_the_perfect_film": 0.77}, "number_over_+0.8_eV": {"here": 1, "at_the_same_sites_in_the_perfect_film": 0}}, "rough_addition_to_the_shifts_beside_the_defect_if_it_were_alone,_with_no_background_or_free_carriers,_as_a_point_charge_in_the_film's_calculated_static_permittivity_eV": -0.24, "mean_seconds_for_one_hole_on_16_vCPUs,_with_the_last_two_starting_from_r²SCAN's_orbitals": {"the start in PBEsol": 418, "r²SCAN": 567, "LAK": 573, "HSE06": 3642}, "run_times": ["r²SCAN ground state, with core levels and field gradients, in VASP, 2 runs (174 to 175 atoms): 496 to 584 s each on 16 vCPUs (Intel Xeon).", "single points with a core hole in r²SCAN, then LAK, then HSE06, in VASP, 2 runs (175 atoms): 4,368 to 6,038 s each on 16 vCPUs (AMD EPYC, Intel Xeon).", "LAK ground state, with core levels and field gradients, in VASP (175 atoms): 531 s on 16 vCPUs (Intel Xeon).", "HSE06 ground state, with core levels and field gradients, in VASP (175 atoms): 3,344 s on 16 vCPUs (Intel Xeon)."]}